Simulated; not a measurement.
{"formula": "KCuAsO4", "space_group": "I-4", "property": "effective masses", "method": {"name": "r²SCAN without spin–orbit coupling or phonons, as the bare bands' conductivity masses, averaged over each edge's carriers at 300 K", "program": "The DFT code and BoltzTraP2 26.3.1"}, "notes": ["A carrier's mass is the harmonic mean over directions.", "The distance to the next band is the least at one k-point, among the states within 0.1 eV of the edge.", "A density-of-states mass is that of one band with both spins which would hold as many carriers.", "The moments are held in their order, which a real crystal may have lost at 300 K. Another order, even of nearly the same energy, can halve or double a heavy mass.", "Coordinates of k are in the reciprocal axes of the conventional cell.", "The remaining notes are on the crystal's structure and ground state.", "r²SCAN can choose the wrong magnetic order, or give one to a crystal that really has none."], "caution": "Some of these results are doubtful; see the notes after them.", "values": {"electron_mass_mₑ": 24, "electron_masses_by_direction_mₑ": {"in the ab plane": 25, "along c": 24}, "electron_density_of_states_mass_mₑ": 17, "effective_density_of_conduction_states_at_300_K_per_cm3": 1.8e+21, "conduction_bottom_at": "zone-boundary point k = (0, 0, 1)", "distance_to_the_next_conduction_band_of_its_spin_eV": 2.82, "distance_to_the_conduction_bottom_of_the_other_spin_eV": 2.07, "hole_mass_mₑ": 6.8, "hole_masses_by_direction_mₑ": {"in the ab plane": 5.8, "along c": 10}, "hole_density_of_states_mass_mₑ": 10, "effective_density_of_valence_states_at_300_K_per_cm3": 8e+20, "valence_top_at": "near k = (0.18, 0.63, 0)", "distance_to_the_next_valence_band_of_its_spin_eV": 0.0, "distance_to_the_valence_top_of_the_other_spin_eV": 0.32}, "structure": {"cell": {"a": 5.822, "c": 6.567}, "sites": [["K", "2a", 0, 0, 0], ["Cu", "2b", 0, 0, 0.5], ["As", "2c", 0, 0.5, 0.25], ["O", "8g", 0.1177, 0.2853, 0.3899]], "relaxed_in": "r²SCAN", "starting_structure": "a calculated one from the Alexandria database"}, "ground_state": {"method": "r²SCAN", "program": "dft", "energy_above_hull_meV_per_atom": 74, "magnetic_order": "ferromagnetic"}, "notes_on_the_results": {"notes": ["HSE06 puts the valence top at zone-boundary point k = (0, 0, 1), so the holes' masses may differ from these.", "The gap of these bands, 1.28 eV, is well under HSE06's, 3.76, but HSE06 can overstate the gaps of such compounds, so either may be the nearer.", "The remaining notes are on the crystal's structure and ground state.", "The crystal lies 74 meV per atom above another structure of this formula, one from our own calculations in space group P-1.", "Without a U, the gap in r²SCAN of a compound with moments on an open d shell can be several times too narrow."], "on_the_method": {"known_error": "We have no test on magnets or on bands as narrow as its electrons' and holes', whose masses depend strongly on the functional, and whose real carriers often hop as small polarons."}}, "run_times": {"this_property": ["r²SCAN single point with band energies, 5 runs (7 atoms, 8×8×8 k-mesh, spin-polarised): from 9 s (bands at 75 k-points) to 28 s (bands at 320 k-points) on 16 vCPUs, summing to 89 s.", "r²SCAN single point with band energies (7 atoms, 8×8×8 k-mesh, bands at 2 k-points, spin-polarised): 14 s on 4 vCPUs (AMD EPYC).", "BoltzTraP2, band interpolation and Boltzmann transport (7 atoms, 6 bands, 409 irreducible k-points): 13 s on 4 vCPUs (Intel Xeon).", "Together these used 26 vCPU-minutes."]}}